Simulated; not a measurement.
{"formula": "HgCdTe2", "space_group": "Pmn2_1", "property": "surface energy and band edges", "of": {"face": "(0 1 0)", "terminations": ["half a plane of HgTe, with HgTe at 1.33 Å beneath it as cut", "half a plane of HgTe, with CdTe at 2.66 Å beneath it as cut"]}, "method": {"name": "r²SCAN+rVV10 on a slab, with HSE06 for the band edges that are marked so", "program": "dft", "known_error": "In our tests on ten faces, ionisation energies were on average 0.4 eV off in HSE06 and 0.8 in r²SCAN, and up to 1.1 and 1.7 too low (MgO), and seven faces' affinities 0.3 and 0.4 eV off on average, and up to 0.9 and 1.2; the surface energy is untested."}, "notes": ["The cut leaves half of one plane on each side, and a face that ends in a whole plane can have very different values.", "The cut breaks 7.2 Hg–Te (2.82 to 2.83 Å) and 1.4 Cd–Te (2.82 Å) bonds per nm², for the two new faces together.", "The slab's two sides differ, so its energy and stress are their means, and any pair of numbers is in the order of the terminations.", "The slab is bare and stoichiometric. A learned potential (PET-OMat) chose its cut and starting positions, from which r²SCAN+rVV10 relaxed it, with its middle held. A reconstruction may have been missed.", "The remaining notes are on the crystal's structure and ground state.", "The ground state's two gaps alone don't show whether spin–orbit coupling has inverted the bands.", "With spin–orbit coupling a gap in r²SCAN+rVV10 is usually too narrow, unless the bands are inverted, so it needn't be nearer the real one than the gap without."], "caution": "Some of these results are doubtful; see the notes after them.", "structure": {"cell": {"a": 4.604, "b": 7.965, "c": 7.568}, "sites": [["Hg", "2a", 0, 0.0829, 0], ["Cd", "2a", 0, 0.4177, 0.4997], ["Te", "2a", 0, 0.0841, 0.3739], ["Te", "2a", 0, 0.4173, 0.8729]], "relaxed_in": "r²SCAN+rVV10", "starting_structure": "a calculated one from the Alexandria database", "slab": {"atoms": 48, "thickness_A": 23.9, "surface_cell": {"a": 7.57, "b": 9.21, "gamma": 90.0}}}, "values": {"mean_surface_energy_J_per_m2": 0.34, "ionisation_energy_eV": [5.19, 5.53], "electron_affinity_eV": [4.88, 5.21], "ionisation_energy_hse06_eV": [5.42, 5.77], "electron_affinity_hse06_eV": [4.7, 5.05], "mean_tensile_surface_stress_averaged_over_directions_N_per_m": 0.2, "outer_atoms_move_out_from_slab_middle_A": [{"Te": 0.08, "Hg": -0.89}, {"Te": 0.34, "Hg": -1.02}]}, "ground_state": {"method": "r²SCAN+rVV10", "program": "dft", "energy_above_hull_meV_per_atom": 9, "magnetic_order": "none"}, "notes_on_the_results": {"notes": ["Relaxing moves Hg atoms by up to 1.3 Å, so the values are of a face that has rearranged, and may no longer end as it was cut.", "The values leave out spin–orbit coupling, which takes the crystal's gap from 0.31 to 0.08 eV, and can move both band edges. If it inverts the bands, the real face may have states that cross the gap.", "Another cut of this face gives 0.27 J/m², as the mean of its two sides.", "The remaining notes are on the crystal's structure and ground state.", "In r²SCAN+rVV10, a gap as narrow as this crystal's is often half the real one, or less."]}, "run_times": {"this_property": ["The learned potential PET-OMat, first guess at the structure, which DFT may not use (8 atoms): 13 s on 4 vCPUs (AMD EPYC).", "The learned potential PET-OMat, screening and relaxations of candidate slabs, 4 runs (at most 128 atoms): from 44 s (1 face) to 2.6 min (13 faces) on 16 vCPUs, summing to 4.9 min.", "r²SCAN+rVV10 relaxation in a fixed cell, 8 runs (cell with vacuum): from 29 s (16 atoms, 15 k-points, 5 steps) to 1.8 min (48 atoms, 9 k-points, 7 steps) on 16 vCPUs (AMD EPYC), summing to 8.4 min.", "r²SCAN+rVV10 single point, 13 runs: from 16 s (16 atoms, 80 k-points) to 96 s (48 atoms, 16 k-points, cell with vacuum) on 16 vCPUs (AMD EPYC), summing to 9.5 min.", "r²SCAN+rVV10 single point, 5 runs: from 23 s (8 atoms, 140 k-points) to 61 s (24 atoms, 6 k-points, cell with vacuum) on 4 vCPUs (AMD EPYC), summing to 3.0 min.", "r²SCAN+rVV10 single point with band energies, 4 runs (cell with vacuum): from 72 s (24 atoms, 28 k-points, bands at 22 k-points) to 4.4 min (48 atoms, 16 k-points, bands at 14 k-points) on 16 vCPUs, summing to 9.7 min.", "r²SCAN+rVV10 single point with band energies, 2 runs (8 atoms, bands at 1 k-point): 14 s (54 k-points) and 17 s (72 k-points) on 4 vCPUs (AMD EPYC).", "HSE06 single point (8 atoms, 54 k-points): 23 s on 16 vCPUs (AMD EPYC).", "HSE06 single point, 4 runs (cell with vacuum): from 8.5 min (16 atoms, 12 k-points) to 48 min (32 atoms, 6 k-points) on 16 vCPUs (AMD EPYC), summing to 90 min.", "Together these used 33 vCPU-hours.", "These runs were for 4 cuts of its faces together."]}}